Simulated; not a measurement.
{"material": "amorphous Hf₀.₉Mg₀.₁O₁.₉ on 4H-SiC", "family": "amorphous insulators on GaN and silicon carbide", "design": {"channel": "4H-SiC", "host": "Hf", "guest": "Mg", "share": 0.1, "nitrogen": 0}, "what": "one periodic stack of amorphous Hf₀.₉Mg₀.₁O₁.₉ and 4H-SiC(0001), with two interfaces", "formula": "Hf29Mg3C120H24O73Si120", "method": "Quenched from the melt with the learned potential PET-MAD, and partly relaxed in r²SCAN with the channel's inner planes held. The barriers use this stack's line-up, HSE06 edges for the channel, and dielectric-dependent PBE0 edges for the vibrating glass. The channel is two mirrored halves, whose backs are capped with hydrogen and face each other across a gap.", "check_against_measurements": {"summary": "Barriers for holes were compared with 18 photoemission values from three groups, mostly of simple oxides on GaN. A change of insulator within one group's values was 0.63 eV off, against 1.03 eV for predicting no change, but among the metal oxides alone it was hardly better than predicting no change. Barriers for electrons failed the same check (1.6 eV off, no better than no change), and oxynitrides, the interface's own dipole and the other properties are unchecked.", "properties": {"barrier for holes": {"bar": "missed, with an error in a change of 0.63 eV, where 0.5 was allowed and predicting no change gives 1.03", "least_change_taken_as_resolved": "0.65 eV"}}, "failed": {"barrier for electrons": "an error in a change of 1.63 eV, against a bar of 0.50 and 1.60 for predicting no change"}}, "known_limit": "Against 12 measured cases on GaN and SiC, ten of this method's conduction edges were within about 0.8 eV, as often high as low. MgO's was about 3 eV too low, and that of an oxide of Al and Ti 1.5 eV too high. So a change in the barrier for electrons between insulators was no better than predicting none.", "caveats": ["By our own rule, a cell is partly crystallised if its cations' strongest Bragg peak is over half a perfect crystal's. Glassy ones have 0.15 to 0.4 of it, and some lie between.", "The hybrid's gaps of these glasses can miss those of real films by about 2 eV either way. Silica's is 9.9 eV against a measured 8.9 (Afanas'ev and Stesmans, 2000), and MgO's barriers on GaN are 2.3 eV for holes and 0.1 for electrons, against a measured 1.2 and 2.8 (Supardan and colleagues, 2019)."], "against_photoemission": "This very pair wasn't compared. In the check's HfO₂ on 4H-SiC, the insulator's conduction edge over the channel's valence edge is 0.23 eV above one group's measured value, and the barrier for holes is 0.57 eV above one group's measured value. This design may miss by another amount.", "quench_ps": 13.8, "partly_crystallised": false, "strongest_bragg_peak_of_the_cations": 0.273, "barriers_ev": {"electrons": 0.735, "holes": 2.119}, "r2scan_gap_at_one_k_point_ev": 3.056, "largest_force_left_ev_angstrom": 0.06, "structure_from_learned_potential": {"lattice_angstrom": [[9.228, 5.328, 0.0], [-9.228, 5.328, 0.0], [0.0, 0.0, 43.715]], "sites_fractional": [["Si", 0.9959, 0.5002, 0.6273], ["Si", 0.1608, 0.833, 0.627], ["Si", 0.9989, 0.0034, 0.6262], ["Si", 0.1631, 0.3349, 0.6271], ["Si", 0.3257, 0.6656, 0.627], ["Si", 0.3309, 0.1689, 0.6267], ["Si", 0.4991, 0.5018, 0.6271], ["Si", 0.6629, 0.8327, 0.6267], ["Si", 0.4973, 0.0, 0.6269], ["Si", 0.6626, 0.3319, 0.6283], ["Si", 0.8299, 0.6687, 0.6266], ["Si", 0.8319, 0.1688, 0.6279], ["C", 0.1619, 0.6677, 0.6125], ["C", 0.33, 0.0002, 0.6134], ["C", 0.1654, 0.1687, 0.6123], ["C", 0.3312, 0.5017, 0.6132], ["C", 0.4951, 0.8327, 0.6127], ["C", 0.498, 0.3336, 0.6128], ["C", 0.6641, 0.6674, 0.6122], ["C", 0.831, 0.0011, 0.6131], ["C", 0.6637, 0.1667, 0.613], ["C", 0.8285, 0.4993, 0.6135], ["C", 0.9976, 0.8352, 0.6122], ["C", 0.9973, 0.3347, 0.6126], ["Si", 0.1658, 0.6669, 0.5693], ["Si", 0.3327, 0.9999, 0.5696], ["Si", 0.1666, 0.1671, 0.5692], ["Si", 0.3329, 0.5003, 0.5696], ["Si", 0.499, 0.8331, 0.5694], ["Si", 0.4999, 0.3334, 0.5695], ["Si", 0.6661, 0.6667, 0.5693], ["Si", 0.833, 0.0004, 0.5695], ["Si", 0.6662, 0.1668, 0.5696], ["Si", 0.8321, 0.4994, 0.5698], ["Si", 0.9997, 0.8336, 0.5692], ["Si", 0.9994, 0.3335, 0.5695], ["C", 0.1667, 0.5, 0.555], ["C", 0.3333, 0.8333, 0.555], ["C", 0.1667, 1.0, 0.555], ["C", 0.3333, 0.3333, 0.555], ["C", 0.5, 0.6667, 0.555], ["C", 0.5, 0.1667, 0.555], ["C", 0.6667, 0.5, 0.555], ["C", 0.8333, 0.8333, 0.555], ["C", 0.6667, 1.0, 0.555], ["C", 0.8333, 0.3333, 0.555], ["C", 0.0, 0.6667, 0.555], ["C", 0.0, 0.1667, 0.555], ["Si", 0.1667, 0.5, 0.5117], ["Si", 0.3333, 0.8333, 0.5117], ["Si", 0.1667, 1.0, 0.5117], ["Si", 0.3333, 0.3333, 0.5117], ["Si", 0.5, 0.6667, 0.5117], ["Si", 0.5, 0.1667, 0.5117], ["Si", 0.6667, 0.5, 0.5117], ["Si", 0.8333, 0.8333, 0.5117], ["Si", 0.6667, 1.0, 0.5117], ["Si", 0.8333, 0.3333, 0.5117], ["Si", 0.0, 0.6667, 0.5117], ["Si", 0.0, 0.1667, 0.5117], ["C", 0.1667, 0.6667, 0.4973], ["C", 0.3333, 0.0, 0.4973], ["C", 0.1667, 0.1667, 0.4973], ["C", 0.3333, 0.5, 0.4973], ["C", 0.5, 0.8333, 0.4973], ["C", 0.5, 0.3333, 0.4973], ["C", 0.6667, 0.6667, 0.4973], ["C", 0.8333, 0.0, 0.4973], ["C", 0.6667, 0.1667, 0.4973], ["C", 0.8333, 0.5, 0.4973], ["C", 0.0, 0.8333, 0.4973], ["C", 0.0, 0.3333, 0.4973], ["Si", 0.1667, 0.6667, 0.4541], ["Si", 0.3333, 0.0, 0.4541], ["Si", 0.1667, 0.1667, 0.4541], ["Si", 0.3333, 0.5, 0.4541], ["Si", 0.5, 0.8333, 0.4541], ["Si", 0.5, 0.3333, 0.4541], ["Si", 0.6667, 0.6667, 0.4541], ["Si", 0.8333, 0.0, 0.4541], ["Si", 0.6667, 0.1667, 0.4541], ["Si", 0.8333, 0.5, 0.4541], ["Si", 0.0, 0.8333, 0.4541], ["Si", 0.0, 0.3333, 0.4541], ["C", 1.0, 0.5, 0.4398], ["C", 0.1667, 0.8333, 0.4398], ["C", 0.0, 0.0, 0.4398], ["C", 0.1667, 0.3333, 0.4398], ["C", 0.3333, 0.6667, 0.4398], ["C", 0.3333, 0.1667, 0.4398], ["C", 0.5, 0.5, 0.4398], ["C", 0.6667, 0.8333, 0.4398], ["C", 0.5, 1.0, 0.4398], ["C", 0.6667, 0.3333, 0.4398], ["C", 0.8333, 0.6667, 0.4398], ["C", 0.8333, 0.1667, 0.4398], ["Si", 1.0, 0.5, 0.3965], ["Si", 0.1667, 0.8333, 0.3965], ["Si", 0.0, 0.0, 0.3965], ["Si", 0.1667, 0.3333, 0.3965], ["Si", 0.3333, 0.6667, 0.3965], ["Si", 0.3333, 0.1667, 0.3965], ["Si", 0.5, 0.5, 0.3965], ["Si", 0.6667, 0.8333, 0.3965], ["Si", 0.5, 1.0, 0.3965], ["Si", 0.6667, 0.3333, 0.3965], ["Si", 0.8333, 0.6667, 0.3965], ["Si", 0.8333, 0.1667, 0.3965], ["C", 0.1667, 0.6667, 0.3821], ["C", 0.3333, 0.0, 0.3821], ["C", 0.1667, 0.1667, 0.3821], ["C", 0.3333, 0.5, 0.3821], ["C", 0.5, 0.8333, 0.3821], ["C", 0.5, 0.3333, 0.3821], ["C", 0.6667, 0.6667, 0.3821], ["C", 0.8333, 0.0, 0.3821], ["C", 0.6667, 0.1667, 0.3821], ["C", 0.8333, 0.5, 0.3821], ["C", 0.0, 0.8333, 0.3821], ["C", 0.0, 0.3333, 0.3821], ["H", 0.1667, 0.6667, 0.3576], ["H", 0.3333, 0.0, 0.3576], ["H", 0.1667, 0.1667, 0.3576], ["H", 0.3333, 0.5, 0.3576], ["H", 0.5, 0.8333, 0.3576], ["H", 0.5, 0.3333, 0.3576], ["H", 0.6667, 0.6667, 0.3576], ["H", 0.8333, 0.0, 0.3576], ["H", 0.6667, 0.1667, 0.3576], ["H", 0.8333, 0.5, 0.3576], ["H", 0.0, 0.8333, 0.3576], ["H", 0.0, 0.3333, 0.3576], ["Si", 0.0006, 0.5046, 0.9985], ["Si", 0.1646, 0.8369, 0.9997], ["Si", 0.0018, 0.0054, 1.0], ["Si", 0.1661, 0.337, 0.0009], ["Si", 0.3318, 0.6727, 0.0009], ["Si", 0.3328, 0.1682, 0.9998], ["Si", 0.4999, 0.5027, 0.9998], ["Si", 0.6659, 0.8365, 0.9997], ["Si", 0.5004, 0.0036, 0.9999], ["Si", 0.6684, 0.3334, 0.9986], ["Si", 0.8327, 0.6696, 0.9999], ["Si", 0.8332, 0.1682, 0.0002], ["C", 0.1644, 0.6704, 0.0141], ["C", 0.3327, 0.0017, 0.0138], ["C", 0.1677, 0.1698, 0.0146], ["C", 0.3335, 0.5045, 0.0144], ["C", 0.5005, 0.8378, 0.0145], ["C", 0.5008, 0.3348, 0.013], ["C", 0.6667, 0.6693, 0.0141], ["C", 0.8341, 0.0018, 0.0139], ["C", 0.6662, 0.1681, 0.0145], ["C", 0.8331, 0.5021, 0.0133], ["C", 0.9993, 0.8367, 0.0141], ["C", 0.9991, 0.3374, 0.0138], ["Si", 0.1659, 0.6672, 0.0575], ["Si", 0.3332, 0.0001, 0.0575], ["Si", 0.1668, 0.167, 0.0577], ["Si", 0.3335, 0.5008, 0.0576], ["Si", 0.5003, 0.8343, 0.0576], ["Si", 0.5003, 0.3335, 0.057], ["Si", 0.6667, 0.6671, 0.0575], ["Si", 0.8334, 0.0001, 0.0574], ["Si", 0.6665, 0.1669, 0.0575], ["Si", 0.8332, 0.5001, 0.0571], ["Si", 0.9999, 0.8339, 0.0576], ["Si", 0.9997, 0.3343, 0.0573], ["C", 0.1667, 0.5, 0.0719], ["C", 0.3333, 0.8333, 0.0719], ["C", 0.1667, 1.0, 0.0719], ["C", 0.3333, 0.3333, 0.0719], ["C", 0.5, 0.6667, 0.0719], ["C", 0.5, 0.1667, 0.0719], ["C", 0.6667, 0.5, 0.0719], ["C", 0.8333, 0.8333, 0.0719], ["C", 0.6667, 1.0, 0.0719], ["C", 0.8333, 0.3333, 0.0719], ["C", 0.0, 0.6667, 0.0719], ["C", 0.0, 0.1667, 0.0719], ["Si", 0.1667, 0.5, 0.1152], ["Si", 0.3333, 0.8333, 0.1152], ["Si", 0.1667, 1.0, 0.1152], ["Si", 0.3333, 0.3333, 0.1152], ["Si", 0.5, 0.6667, 0.1152], ["Si", 0.5, 0.1667, 0.1152], ["Si", 0.6667, 0.5, 0.1152], ["Si", 0.8333, 0.8333, 0.1152], ["Si", 0.6667, 1.0, 0.1152], ["Si", 0.8333, 0.3333, 0.1152], ["Si", 0.0, 0.6667, 0.1152], ["Si", 0.0, 0.1667, 0.1152], ["C", 0.1667, 0.6667, 0.1296], ["C", 0.3333, 0.0, 0.1296], ["C", 0.1667, 0.1667, 0.1296], ["C", 0.3333, 0.5, 0.1296], ["C", 0.5, 0.8333, 0.1296], ["C", 0.5, 0.3333, 0.1296], ["C", 0.6667, 0.6667, 0.1296], ["C", 0.8333, 0.0, 0.1296], ["C", 0.6667, 0.1667, 0.1296], ["C", 0.8333, 0.5, 0.1296], ["C", 0.0, 0.8333, 0.1296], ["C", 0.0, 0.3333, 0.1296], ["Si", 0.1667, 0.6667, 0.1728], ["Si", 0.3333, 0.0, 0.1728], ["Si", 0.1667, 0.1667, 0.1728], ["Si", 0.3333, 0.5, 0.1728], ["Si", 0.5, 0.8333, 0.1728], ["Si", 0.5, 0.3333, 0.1728], ["Si", 0.6667, 0.6667, 0.1728], ["Si", 0.8333, 0.0, 0.1728], ["Si", 0.6667, 0.1667, 0.1728], ["Si", 0.8333, 0.5, 0.1728], ["Si", 0.0, 0.8333, 0.1728], ["Si", 0.0, 0.3333, 0.1728], ["C", 1.0, 0.5, 0.1871], ["C", 0.1667, 0.8333, 0.1871], ["C", 0.0, 0.0, 0.1871], ["C", 0.1667, 0.3333, 0.1871], ["C", 0.3333, 0.6667, 0.1871], ["C", 0.3333, 0.1667, 0.1871], ["C", 0.5, 0.5, 0.1871], ["C", 0.6667, 0.8333, 0.1871], ["C", 0.5, 1.0, 0.1871], ["C", 0.6667, 0.3333, 0.1871], ["C", 0.8333, 0.6667, 0.1871], ["C", 0.8333, 0.1667, 0.1871], ["Si", 1.0, 0.5, 0.2304], ["Si", 0.1667, 0.8333, 0.2304], ["Si", 0.0, 0.0, 0.2304], ["Si", 0.1667, 0.3333, 0.2304], ["Si", 0.3333, 0.6667, 0.2304], ["Si", 0.3333, 0.1667, 0.2304], ["Si", 0.5, 0.5, 0.2304], ["Si", 0.6667, 0.8333, 0.2304], ["Si", 0.5, 1.0, 0.2304], ["Si", 0.6667, 0.3333, 0.2304], ["Si", 0.8333, 0.6667, 0.2304], ["Si", 0.8333, 0.1667, 0.2304], ["C", 0.1667, 0.6667, 0.2448], ["C", 0.3333, 0.0, 0.2448], ["C", 0.1667, 0.1667, 0.2448], ["C", 0.3333, 0.5, 0.2448], ["C", 0.5, 0.8333, 0.2448], ["C", 0.5, 0.3333, 0.2448], ["C", 0.6667, 0.6667, 0.2448], ["C", 0.8333, 0.0, 0.2448], ["C", 0.6667, 0.1667, 0.2448], ["C", 0.8333, 0.5, 0.2448], ["C", 0.0, 0.8333, 0.2448], ["C", 0.0, 0.3333, 0.2448], ["H", 0.1667, 0.6667, 0.2693], ["H", 0.3333, 0.0, 0.2693], ["H", 0.1667, 0.1667, 0.2693], ["H", 0.3333, 0.5, 0.2693], ["H", 0.5, 0.8333, 0.2693], ["H", 0.5, 0.3333, 0.2693], ["H", 0.6667, 0.6667, 0.2693], ["H", 0.8333, 0.0, 0.2693], ["H", 0.6667, 0.1667, 0.2693], ["H", 0.8333, 0.5, 0.2693], ["H", 0.0, 0.8333, 0.2693], ["H", 0.0, 0.3333, 0.2693], ["O", 0.5498, 0.895, 0.7837], ["Hf", 0.8221, 0.6559, 0.7525], ["O", 0.8316, 0.0193, 0.7817], ["O", 0.162, 0.8457, 0.9613], ["O", 0.3303, 0.168, 0.6652], ["O", 0.7387, 0.052, 0.8999], ["O", 0.4435, 0.481, 0.8452], ["Hf", 0.0269, 0.0649, 0.7701], ["O", 0.4925, 0.9974, 0.6655], ["O", 0.0511, 0.1687, 0.9008], ["O", 0.8379, 0.6872, 0.6636], ["O", 0.9493, 0.3851, 0.7897], ["O", 0.0455, 0.8707, 0.8532], ["O", 0.9551, 0.6117, 0.8364], ["Hf", 0.4928, 0.8059, 0.6919], ["O", 0.8146, 0.2406, 0.8437], ["O", 0.6482, 0.8266, 0.6636], ["Hf", 0.9808, 0.8412, 0.9335], ["Hf", 0.9337, 0.253, 0.8811], ["O", 0.7923, 0.3036, 0.7308], ["O", 0.4998, 0.5107, 0.9624], ["O", 0.3571, 0.3464, 0.9046], ["Hf", 0.1978, 0.2148, 0.9337], ["O", 0.0084, 0.0104, 0.6644], ["O", 0.8254, 0.8239, 0.7278], ["Hf", 0.656, 0.8476, 0.7516], ["O", 0.155, 0.3124, 0.8507], ["O", 0.1434, 0.5175, 0.7282], ["O", 0.3319, 0.55, 0.797], ["O", 0.6496, 0.8283, 0.9625], ["O", 0.1537, 0.8355, 0.6656], ["O", 0.0852, 0.4691, 0.8869], ["O", 0.3436, 0.191, 0.8526], ["O", 0.1505, 0.0958, 0.811], ["Mg", 0.8152, 0.4931, 0.935], ["Hf", 0.1272, 0.6376, 0.6973], ["O", 0.461, 0.3385, 0.7957], ["O", 0.8982, 0.0466, 0.8513], ["O", 0.5443, 0.7068, 0.8949], ["O", 0.8551, 0.8283, 0.8988], ["Hf", 0.8263, 0.4077, 0.8191], ["O", 0.5078, 0.4983, 0.6641], ["O", 0.2961, 0.8153, 0.9112], ["O", 0.3154, 0.6746, 0.8526], ["Hf", 0.3004, 0.5094, 0.8741], ["Hf", 0.9593, 0.8382, 0.6933], ["O", 0.5033, 0.6985, 0.7265], ["Hf", 0.1511, 0.6161, 0.9245], ["Hf", 0.2805, 0.3277, 0.8133], ["O", 0.5919, 0.9093, 0.8407], ["Hf", 0.7118, 0.8777, 0.8739], ["O", 0.3174, 0.8269, 0.7118], ["O", 0.1408, 0.2875, 0.7781], ["O", 0.6516, 0.3195, 0.6663], ["O", 0.1645, 0.3297, 0.9638], ["Hf", 0.5119, 0.3318, 0.8826], ["O", 0.3319, 0.6853, 0.9636], ["O", 0.1567, 0.9996, 0.7132], ["Hf", 0.7165, 0.066, 0.8121], ["O", 0.1742, 0.6786, 0.792], ["O", 0.9965, 0.8418, 0.7786], ["O", 0.0073, 0.5195, 0.9607], ["O", 0.1704, 0.0151, 0.9107], ["Mg", 0.6499, 0.3127, 0.7573], ["O", 0.5057, 0.1623, 0.9071], ["O", 0.504, 0.1754, 0.7165], ["O", 0.9853, 0.67, 0.9101], ["O", 0.3379, 0.3179, 0.7167], ["O", 0.6631, 0.4856, 0.7296], ["O", 0.2916, 0.5417, 0.9189], ["Hf", 0.6892, 0.159, 0.9325], ["O", 0.0136, 0.0108, 0.9618], ["O", 0.3234, 0.1574, 0.9616], ["O", 0.4991, 0.0151, 0.9614], ["O", 0.6428, 0.9823, 0.718], ["O", 0.0029, 0.5107, 0.6644], ["Hf", 0.1062, 0.0789, 0.8613], ["O", 0.3133, 0.6688, 0.665], ["Hf", 0.6107, 0.5469, 0.8141], ["Mg", 0.4299, 0.1461, 0.8155], ["O", 0.1581, 0.3267, 0.664], ["O", 0.6926, 0.5065, 0.9007], ["O", 0.7293, 0.7143, 0.845], ["O", 0.8422, 0.6764, 0.9619], ["O", 0.8283, 0.3283, 0.909], ["Hf", 0.1424, 0.4835, 0.7718], ["O", 0.68, 0.3265, 0.9612], ["O", 0.8234, 0.1599, 0.9633], ["O", 0.3194, 0.929, 0.8165], ["O", 0.6683, 0.43, 0.8449], ["Hf", 0.848, 0.6551, 0.8717], ["O", 0.6345, 0.1978, 0.7989], ["O", 0.0144, 0.1322, 0.7289], ["O", 0.9831, 0.6879, 0.7195], ["Hf", 0.7017, 0.1812, 0.6979], ["Hf", 0.3363, 0.9936, 0.9306], ["Hf", 0.3769, 0.7657, 0.8129], ["O", 0.8286, 0.1754, 0.6648], ["Hf", 0.3327, 0.0081, 0.6956], ["O", 0.6739, 0.6912, 0.7781], ["Hf", 0.5228, 0.3775, 0.6967], ["Hf", 0.1004, 0.81, 0.8136], ["O", 0.7578, 0.5022, 0.7868], ["Hf", 0.1556, 0.1941, 0.6959], ["Hf", 0.4905, 0.6634, 0.9387]]}, "structure_after_r2scan": {"lattice_angstrom": [[9.228, 5.328, 0.0], [-9.228, 5.328, 0.0], [0.0, 0.0, 43.715]], "sites_fractional": [["Si", 0.9984, 0.4995, 0.6275], ["Si", 0.163, 0.8323, 0.6271], ["Si", 0.0005, 0.0021, 0.6265], ["Si", 0.1649, 0.3341, 0.6271], ["Si", 0.3285, 0.6649, 0.6271], ["Si", 0.3323, 0.1671, 0.6269], ["Si", 0.5007, 0.5004, 0.6272], ["Si", 0.6644, 0.8318, 0.6267], ["Si", 0.4996, 0.9994, 0.6271], ["Si", 0.6644, 0.3306, 0.6283], ["Si", 0.8311, 0.6676, 0.6267], ["Si", 0.8336, 0.168, 0.6279], ["C", 0.1642, 0.6671, 0.6127], ["C", 0.3319, 0.9992, 0.6135], ["C", 0.1668, 0.1676, 0.6125], ["C", 0.333, 0.5007, 0.6133], ["C", 0.497, 0.8323, 0.6128], ["C", 0.4993, 0.3324, 0.613], ["C", 0.6655, 0.6665, 0.6122], ["C", 0.8328, 0.0003, 0.6133], ["C", 0.6654, 0.1658, 0.6132], ["C", 0.8306, 0.4987, 0.6138], ["C", 0.9993, 0.8343, 0.6125], ["C", 0.9989, 0.3339, 0.6127], ["Si", 0.1662, 0.6667, 0.5695], ["Si", 0.3331, 0.9997, 0.5696], ["Si", 0.1668, 0.1669, 0.5693], ["Si", 0.3333, 0.5002, 0.5697], ["Si", 0.4992, 0.833, 0.5695], ["Si", 0.5, 0.333, 0.5696], ["Si", 0.6664, 0.6665, 0.5693], ["Si", 0.8333, 0.0001, 0.5697], ["Si", 0.6664, 0.1666, 0.5697], ["Si", 0.8324, 0.4993, 0.5699], ["Si", 0.9999, 0.8335, 0.5693], ["Si", 0.9996, 0.3334, 0.5696], ["C", 0.1667, 0.5, 0.555], ["C", 0.3333, 0.8333, 0.555], ["C", 0.1667, 1.0, 0.555], ["C", 0.3333, 0.3333, 0.555], ["C", 0.5, 0.6667, 0.555], ["C", 0.5, 0.1667, 0.555], ["C", 0.6667, 0.5, 0.555], ["C", 0.8333, 0.8333, 0.555], ["C", 0.6667, 1.0, 0.555], ["C", 0.8333, 0.3333, 0.555], ["C", 0.0, 0.6667, 0.555], ["C", 0.0, 0.1667, 0.555], ["Si", 0.1667, 0.5, 0.5117], ["Si", 0.3333, 0.8333, 0.5117], ["Si", 0.1667, 1.0, 0.5117], ["Si", 0.3333, 0.3333, 0.5117], ["Si", 0.5, 0.6667, 0.5117], ["Si", 0.5, 0.1667, 0.5117], ["Si", 0.6667, 0.5, 0.5117], ["Si", 0.8333, 0.8333, 0.5117], ["Si", 0.6667, 1.0, 0.5117], ["Si", 0.8333, 0.3333, 0.5117], ["Si", 0.0, 0.6667, 0.5117], ["Si", 0.0, 0.1667, 0.5117], ["C", 0.1667, 0.6667, 0.4973], ["C", 0.3333, 0.0, 0.4973], ["C", 0.1667, 0.1667, 0.4973], ["C", 0.3333, 0.5, 0.4973], ["C", 0.5, 0.8333, 0.4973], ["C", 0.5, 0.3333, 0.4973], ["C", 0.6667, 0.6667, 0.4973], ["C", 0.8333, 0.0, 0.4973], ["C", 0.6667, 0.1667, 0.4973], ["C", 0.8333, 0.5, 0.4973], ["C", 0.0, 0.8333, 0.4973], ["C", 0.0, 0.3333, 0.4973], ["Si", 0.1667, 0.6667, 0.4541], ["Si", 0.3333, 0.0, 0.4541], ["Si", 0.1667, 0.1667, 0.4541], ["Si", 0.3333, 0.5, 0.4541], ["Si", 0.5, 0.8333, 0.4541], ["Si", 0.5, 0.3333, 0.4541], ["Si", 0.6667, 0.6667, 0.4541], ["Si", 0.8333, 0.0, 0.4541], ["Si", 0.6667, 0.1667, 0.4541], ["Si", 0.8333, 0.5, 0.4541], ["Si", 0.0, 0.8333, 0.4541], ["Si", 0.0, 0.3333, 0.4541], ["C", 1.0, 0.5, 0.4398], ["C", 0.1667, 0.8333, 0.4398], ["C", 0.0, 0.0, 0.4398], ["C", 0.1667, 0.3333, 0.4398], ["C", 0.3333, 0.6667, 0.4398], ["C", 0.3333, 0.1667, 0.4398], ["C", 0.5, 0.5, 0.4398], ["C", 0.6667, 0.8333, 0.4398], ["C", 0.5, 1.0, 0.4398], ["C", 0.6667, 0.3333, 0.4398], ["C", 0.8333, 0.6667, 0.4398], ["C", 0.8333, 0.1667, 0.4398], ["Si", 1.0, 0.5, 0.3965], ["Si", 0.1667, 0.8333, 0.3965], ["Si", 0.0, 0.0, 0.3965], ["Si", 0.1667, 0.3333, 0.3965], ["Si", 0.3333, 0.6667, 0.3965], ["Si", 0.3333, 0.1667, 0.3965], ["Si", 0.5, 0.5, 0.3965], ["Si", 0.6667, 0.8333, 0.3965], ["Si", 0.5, 1.0, 0.3965], ["Si", 0.6667, 0.3333, 0.3965], ["Si", 0.8333, 0.6667, 0.3965], ["Si", 0.8333, 0.1667, 0.3965], ["C", 0.1667, 0.6667, 0.3821], ["C", 0.3333, 0.0, 0.3821], ["C", 0.1667, 0.1667, 0.3821], ["C", 0.3333, 0.5, 0.3821], ["C", 0.5, 0.8333, 0.3821], ["C", 0.5, 0.3333, 0.3821], ["C", 0.6667, 0.6667, 0.3821], ["C", 0.8333, 0.0, 0.3821], ["C", 0.6667, 0.1667, 0.3821], ["C", 0.8333, 0.5, 0.3821], ["C", 0.0, 0.8333, 0.3821], ["C", 0.0, 0.3333, 0.3821], ["H", 0.1667, 0.6667, 0.3576], ["H", 0.3333, 0.0, 0.3576], ["H", 0.1667, 0.1667, 0.3576], ["H", 0.3333, 0.5, 0.3576], ["H", 0.5, 0.8333, 0.3576], ["H", 0.5, 0.3333, 0.3576], ["H", 0.6667, 0.6667, 0.3576], ["H", 0.8333, 0.0, 0.3576], ["H", 0.6667, 0.1667, 0.3576], ["H", 0.8333, 0.5, 0.3576], ["H", 0.0, 0.8333, 0.3576], ["H", 0.0, 0.3333, 0.3576], ["Si", 0.0024, 0.5013, 0.9985], ["Si", 0.1667, 0.8339, 0.9997], ["Si", 0.0024, 0.0013, 0.9995], ["Si", 0.1671, 0.3328, 0.0005], ["Si", 0.3326, 0.6685, 0.0009], ["Si", 0.3342, 0.1649, 0.9996], ["Si", 0.5012, 0.4993, 1.0], ["Si", 0.6664, 0.833, 0.9997], ["Si", 0.5018, 0.0006, 1.0], ["Si", 0.6698, 0.3302, 0.9984], ["Si", 0.834, 0.6662, 0.9997], ["Si", 0.8339, 0.1648, 0.0002], ["C", 0.166, 0.6675, 0.0141], ["C", 0.3341, 0.9991, 0.0139], ["C", 0.1685, 0.1663, 0.0143], ["C", 0.3341, 0.5006, 0.0143], ["C", 0.5008, 0.8345, 0.0144], ["C", 0.502, 0.3318, 0.0129], ["C", 0.668, 0.6665, 0.0141], ["C", 0.835, 0.9987, 0.0138], ["C", 0.6673, 0.1654, 0.0145], ["C", 0.8344, 0.4993, 0.0132], ["C", 0.0006, 0.8336, 0.0139], ["C", 0.0006, 0.3342, 0.0136], ["Si", 0.1661, 0.6667, 0.0574], ["Si", 0.3334, 0.9997, 0.0574], ["Si", 0.1669, 0.1663, 0.0575], ["Si", 0.3334, 0.5001, 0.0575], ["Si", 0.5003, 0.8338, 0.0576], ["Si", 0.5004, 0.3329, 0.057], ["Si", 0.667, 0.6666, 0.0573], ["Si", 0.8336, 0.9994, 0.0573], ["Si", 0.6665, 0.1664, 0.0575], ["Si", 0.8334, 0.4996, 0.057], ["Si", 1.0, 0.8334, 0.0574], ["Si", 0.9999, 0.3338, 0.0572], ["C", 0.1667, 0.5, 0.0719], ["C", 0.3333, 0.8333, 0.0719], ["C", 0.1667, 1.0, 0.0719], ["C", 0.3333, 0.3333, 0.0719], ["C", 0.5, 0.6667, 0.0719], ["C", 0.5, 0.1667, 0.0719], ["C", 0.6667, 0.5, 0.0719], ["C", 0.8333, 0.8333, 0.0719], ["C", 0.6667, 1.0, 0.0719], ["C", 0.8333, 0.3333, 0.0719], ["C", 0.0, 0.6667, 0.0719], ["C", 0.0, 0.1667, 0.0719], ["Si", 0.1667, 0.5, 0.1152], ["Si", 0.3333, 0.8333, 0.1152], ["Si", 0.1667, 1.0, 0.1152], ["Si", 0.3333, 0.3333, 0.1152], ["Si", 0.5, 0.6667, 0.1152], ["Si", 0.5, 0.1667, 0.1152], ["Si", 0.6667, 0.5, 0.1152], ["Si", 0.8333, 0.8333, 0.1152], ["Si", 0.6667, 1.0, 0.1152], ["Si", 0.8333, 0.3333, 0.1152], ["Si", 0.0, 0.6667, 0.1152], ["Si", 0.0, 0.1667, 0.1152], ["C", 0.1667, 0.6667, 0.1296], ["C", 0.3333, 0.0, 0.1296], ["C", 0.1667, 0.1667, 0.1296], ["C", 0.3333, 0.5, 0.1296], ["C", 0.5, 0.8333, 0.1296], ["C", 0.5, 0.3333, 0.1296], ["C", 0.6667, 0.6667, 0.1296], ["C", 0.8333, 0.0, 0.1296], ["C", 0.6667, 0.1667, 0.1296], ["C", 0.8333, 0.5, 0.1296], ["C", 0.0, 0.8333, 0.1296], ["C", 0.0, 0.3333, 0.1296], ["Si", 0.1667, 0.6667, 0.1728], ["Si", 0.3333, 0.0, 0.1728], ["Si", 0.1667, 0.1667, 0.1728], ["Si", 0.3333, 0.5, 0.1728], ["Si", 0.5, 0.8333, 0.1728], ["Si", 0.5, 0.3333, 0.1728], ["Si", 0.6667, 0.6667, 0.1728], ["Si", 0.8333, 0.0, 0.1728], ["Si", 0.6667, 0.1667, 0.1728], ["Si", 0.8333, 0.5, 0.1728], ["Si", 0.0, 0.8333, 0.1728], ["Si", 0.0, 0.3333, 0.1728], ["C", 1.0, 0.5, 0.1871], ["C", 0.1667, 0.8333, 0.1871], ["C", 0.0, 0.0, 0.1871], ["C", 0.1667, 0.3333, 0.1871], ["C", 0.3333, 0.6667, 0.1871], ["C", 0.3333, 0.1667, 0.1871], ["C", 0.5, 0.5, 0.1871], ["C", 0.6667, 0.8333, 0.1871], ["C", 0.5, 1.0, 0.1871], ["C", 0.6667, 0.3333, 0.1871], ["C", 0.8333, 0.6667, 0.1871], ["C", 0.8333, 0.1667, 0.1871], ["Si", 1.0, 0.5, 0.2304], ["Si", 0.1667, 0.8333, 0.2304], ["Si", 0.0, 0.0, 0.2304], ["Si", 0.1667, 0.3333, 0.2304], ["Si", 0.3333, 0.6667, 0.2304], ["Si", 0.3333, 0.1667, 0.2304], ["Si", 0.5, 0.5, 0.2304], ["Si", 0.6667, 0.8333, 0.2304], ["Si", 0.5, 1.0, 0.2304], ["Si", 0.6667, 0.3333, 0.2304], ["Si", 0.8333, 0.6667, 0.2304], ["Si", 0.8333, 0.1667, 0.2304], ["C", 0.1667, 0.6667, 0.2448], ["C", 0.3333, 0.0, 0.2448], ["C", 0.1667, 0.1667, 0.2448], ["C", 0.3333, 0.5, 0.2448], ["C", 0.5, 0.8333, 0.2448], ["C", 0.5, 0.3333, 0.2448], ["C", 0.6667, 0.6667, 0.2448], ["C", 0.8333, 0.0, 0.2448], ["C", 0.6667, 0.1667, 0.2448], ["C", 0.8333, 0.5, 0.2448], ["C", 0.0, 0.8333, 0.2448], ["C", 0.0, 0.3333, 0.2448], ["H", 0.1667, 0.6667, 0.2693], ["H", 0.3333, 0.0, 0.2693], ["H", 0.1667, 0.1667, 0.2693], ["H", 0.3333, 0.5, 0.2693], ["H", 0.5, 0.8333, 0.2693], ["H", 0.5, 0.3333, 0.2693], ["H", 0.6667, 0.6667, 0.2693], ["H", 0.8333, 0.0, 0.2693], ["H", 0.6667, 0.1667, 0.2693], ["H", 0.8333, 0.5, 0.2693], ["H", 0.0, 0.8333, 0.2693], ["H", 0.0, 0.3333, 0.2693], ["O", 0.571, 0.8862, 0.7844], ["Hf", 0.8347, 0.6473, 0.7523], ["O", 0.8537, 0.0094, 0.7812], ["O", 0.1661, 0.8413, 0.9612], ["O", 0.3313, 0.1627, 0.6655], ["O", 0.7444, 0.0413, 0.9003], ["O", 0.4561, 0.458, 0.8469], ["Hf", 0.045, 0.0518, 0.7666], ["O", 0.4952, 0.9958, 0.6659], ["O", 0.0558, 0.1559, 0.8999], ["O", 0.8392, 0.6851, 0.6638], ["O", 0.9765, 0.3788, 0.7907], ["O", 0.054, 0.8551, 0.8522], ["O", 0.9676, 0.5979, 0.8354], ["Hf", 0.4994, 0.8048, 0.6927], ["O", 0.8287, 0.2319, 0.8436], ["O", 0.6504, 0.8253, 0.6637], ["Hf", 0.9871, 0.8323, 0.9333], ["Hf", 0.9374, 0.2411, 0.8817], ["O", 0.795, 0.3016, 0.7312], ["O", 0.5015, 0.5051, 0.9625], ["O", 0.3613, 0.3354, 0.904], ["Hf", 0.2004, 0.2059, 0.9336], ["O", 0.014, 0.007, 0.6647], ["O", 0.846, 0.8258, 0.7292], ["Hf", 0.6736, 0.8438, 0.7511], ["O", 0.1652, 0.2963, 0.8496], ["O", 0.1574, 0.5126, 0.7285], ["O", 0.3588, 0.5371, 0.7975], ["O", 0.6499, 0.8228, 0.9625], ["O", 0.1575, 0.8353, 0.666], ["O", 0.0916, 0.4541, 0.8864], ["O", 0.3502, 0.1739, 0.8513], ["O", 0.1525, 0.0786, 0.8104], ["Mg", 0.8198, 0.4861, 0.935], ["Hf", 0.1365, 0.6303, 0.6977], ["O", 0.4768, 0.3196, 0.7953], ["O", 0.9004, 0.0316, 0.8497], ["O", 0.5548, 0.696, 0.8957], ["O", 0.8664, 0.8197, 0.8975], ["Hf", 0.8387, 0.3931, 0.8172], ["O", 0.5101, 0.4963, 0.6643], ["O", 0.3014, 0.8061, 0.9117], ["O", 0.3324, 0.6587, 0.8524], ["Hf", 0.3052, 0.4895, 0.874], ["Hf", 0.9694, 0.8327, 0.6928], ["O", 0.5171, 0.6964, 0.7263], ["Hf", 0.1561, 0.6056, 0.9244], ["Hf", 0.2931, 0.305, 0.8132], ["O", 0.6043, 0.8985, 0.8411], ["Hf", 0.7188, 0.8643, 0.8746], ["O", 0.323, 0.8246, 0.7121], ["O", 0.164, 0.2745, 0.7765], ["O", 0.653, 0.3165, 0.6664], ["O", 0.167, 0.3225, 0.9632], ["Hf", 0.5187, 0.3282, 0.881], ["O", 0.3316, 0.6755, 0.9633], ["O", 0.1619, 0.9993, 0.7156], ["Hf", 0.7409, 0.0528, 0.8131], ["O", 0.1966, 0.6653, 0.792], ["O", 0.0139, 0.8236, 0.7781], ["O", 0.0108, 0.5141, 0.9606], ["O", 0.1752, 0.0054, 0.9105], ["Mg", 0.6464, 0.3044, 0.7574], ["O", 0.5113, 0.1547, 0.9064], ["O", 0.5081, 0.1721, 0.7168], ["O", 0.9914, 0.6594, 0.9098], ["O", 0.3423, 0.3143, 0.7165], ["O", 0.6693, 0.4838, 0.7292], ["O", 0.2972, 0.5324, 0.9183], ["Hf", 0.6922, 0.1514, 0.9321], ["O", 0.0157, 0.0029, 0.9613], ["O", 0.3258, 0.151, 0.9614], ["O", 0.5014, 0.0102, 0.9615], ["O", 0.6509, 0.9796, 0.7184], ["O", 0.0078, 0.509, 0.6646], ["Hf", 0.1096, 0.0622, 0.8602], ["O", 0.3189, 0.6686, 0.6652], ["Hf", 0.619, 0.5349, 0.8132], ["Mg", 0.4515, 0.1296, 0.8165], ["O", 0.1622, 0.3274, 0.664], ["O", 0.6995, 0.4968, 0.9], ["O", 0.7349, 0.6998, 0.8446], ["O", 0.8449, 0.6711, 0.9617], ["O", 0.8363, 0.3206, 0.9095], ["Hf", 0.1671, 0.4717, 0.7717], ["O", 0.6833, 0.3217, 0.9611], ["O", 0.8249, 0.1549, 0.9633], ["O", 0.3351, 0.9147, 0.817], ["O", 0.6845, 0.4221, 0.8442], ["Hf", 0.8582, 0.6421, 0.8703], ["O", 0.6548, 0.1863, 0.7992], ["O", 0.0186, 0.1348, 0.7282], ["O", 0.9922, 0.6812, 0.7185], ["Hf", 0.7062, 0.1783, 0.6983], ["Hf", 0.3422, 0.9875, 0.93], ["Hf", 0.3968, 0.755, 0.8132], ["O", 0.8311, 0.1734, 0.6649], ["Hf", 0.3362, 0.0058, 0.6962], ["O", 0.6873, 0.6828, 0.7776], ["Hf", 0.5281, 0.3767, 0.6965], ["Hf", 0.1161, 0.7934, 0.8132], ["O", 0.7692, 0.4916, 0.7859], ["Hf", 0.1593, 0.1939, 0.6955], ["Hf", 0.4929, 0.6567, 0.939]]}, "definitions": "The barrier for holes is the channel's valence edge less the insulator's, and that for electrons is the insulator's conduction edge less the channel's. By our own rule, the glass's valence edge passes over one filled level for every 20 anions, which in oxides usually puts it 0.2 to 0.7 eV under the highest, and with nitrogen can put it further. Its conduction edge passes over up to as many empty levels that are spread over fewer than ten atoms.", "run_times": ["r²SCAN and HSE06 on the channel's crystal (8 atoms): 8 s on 16 vCPUs (Intel Xeon).", "melt, quench and vibrations of the glass with PET-MAD, 6 runs (104 atoms): 1,799 to 2,653 s each on 4 vCPUs (AMD EPYC).", "r²SCAN relaxation of the glass in the DFT code, 6 runs (104 atoms): 200 to 712 s each on 16 vCPUs (AMD EPYC).", "levels of the glass in the DFT code, once with HSE06 and twice with dielectric-dependent PBE0, 6 runs (104 atoms): 451 to 629 s each on 16 vCPUs (AMD EPYC).", "melt and quench of the insulator on the channel with PET-MAD, 10 runs (273 atoms): 1,265 to 5,792 s each on 16 vCPUs (AMD EPYC).", "r²SCAN relaxation of the stack in the DFT code, 10 runs (369 atoms): 185 to 713 s each on 16 vCPUs (AMD EPYC, Intel Xeon)."]}